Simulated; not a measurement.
{"series": "Guests making the same hops into vacancies of amorphous Ta₃₆Si₁₄N₅₀, in which only the guest changes", "guest": "Ru", "host": "amorphous Ta₃₆Si₁₄N₅₀", "what": "One Ru atom on a site of Ta, hopping into a vacancy of that site's element beside it. A real glass needn't diffuse by vacancies, which can close up, above all when it's warm.", "method": "Plane-wave PAW DFT in our DFT code, in neutral cells at the host's own lattice, with a Gaussian smearing of 0.1 eV and no vibrational terms. r²SCAN relaxed the atoms to about 0.025 eV/Å, and ran climbing-image elastic bands to 0.06, at the one k-point (¼, ¼, ¼) and without the program's default test that a top has only one unstable direction. Its energies are single points with a search for lower electronic states, on a shifted 2×2×2 mesh, with a smooth cutoff centred on 510 eV, and are extrapolated to no smearing. PBEsol and RPBE have the same structures, scaled to the host's volume in that functional, with no relaxation or search of their own, so a very low barrier can come out negative. They start from r²SCAN's state, or for a foreign guest from V to Ni afresh, with a moment on it.", "search": "The learned potential PET-MAD-S 1.6 tried 24 random vacancies, each with up to three of its nearest like atoms. 20 stayed open at both ends of a hop with a barrier, and each took its easiest such hop. r²SCAN ran 12 of them for the host's own atom, and these are among those that it confirmed. So they aren't a fair sample of all its sites, and probably favour that atom over a guest. A guest starts from that atom's band. The potential also relaxed three bowed paths for it, and r²SCAN ran the lowest that went another way, if that was about as low. Other neighbours' hops, and the vacancy's way back round the guest, weren't tried.", "definitions": "The substitution energy is that of exchanging a host atom for the guest, with both elements as reservoirs. It and the binding count from any lower state to which the host relaxed once its atom was put back (host_settled_by_eV). A vacancy's formation energy is against its own element too. The binding is positive where the guest makes the vacancy cheaper to form. The barrier is the path's top over its start. The activation over the host's own atom is the guest's barrier, less that atom's on the same hop and less the binding. An element's reference is its crystal, relaxed in each functional: hexagonal close-packed Ru; body-centred cubic Ta. A rate is (kT/h) exp(−barrier/kT), with that prefactor assumed, for a guest that is already at the start. It ignores the hop back, and so is no rate of diffusion. Neighbours lie within 0.45 Å of the sum of the two covalent radii. Charges and volumes are Bader's, and are null where the program warned of unstable basins at or beside the guest, and for Be, whose charges proved erratic. Moments are Hirshfeld's, and in a host that is otherwise no magnet a small one on the cell alone may be an artefact. atoms_near lists those within 3.6 Å of the guest, by their x, y and z from it in Å. band is at the one k-point, and gives each image's distance of the guest from its start in Å, and its energy in eV. Of the other bands, an unfinished one was usually stopped as too high, so its top is no saddle, and one to no well ends under 0.05 eV below its top. band's_warnings are the program's own codes. estimated_change_at_a_relaxed_volume_eV comes from the pressures and the bulk modulus, and isn't included in any value.", "lab_check": "This sort of host hasn't been checked. In metallic glasses, changes between guests in the main method's mean activation over the host's own atom missed those in measured activation energies of diffusion by 105% of their size.", "known_errors": "Sites differ, and one guest's barriers in one host scatter by a median 60% of their mean. A missed path leaves a barrier too high. Twice as many bowed paths from another seed moved 48 barriers by a mean of 0.000 eV (0.0% of their mean size). Going from the one k-point to the mesh moved 1309 barriers of voids and vacancies by a mean of 0.05 eV (5% of their mean size), and a 3×3×3 mesh then moved 16 voids' barriers by a mean of 0.02 eV (1% of their mean size). VASP's r²SCAN, on the same structures, differed from 23 barriers by a mean of 0.005 eV (0.5% of their mean size). The test of a top's order left 13 voids' barriers unchanged, 12 of them in metallic glasses. Three more, in trial cells of nitrides, gave no comparison, as the repeat found a lower start. No larger cell was tried.", "the_host": {"cells": "3 periodic cells with no surface, chosen from four or five for a low energy and no strong Bragg peak, though so small a cell can be partly ordered or demixed. Learned potentials quenched them from the melt (NEP89, under 1 GPa, at about 500 K/ps; PET-MAD-S 1.6 at about 200 K/ps), with springs to keep hot anions from pairing. The learned PET-MAD-S 1.6 annealed each briefly and kept whichever of 320 or more local disturbances, swaps of unlike atoms among them, lowered it, and r²SCAN relaxed it to about zero stress. Such a glass can still settle further, and a deposited film can be more porous, less pure or crystalline.", "atoms_in_a_cell": {"N": 56, "Si": 16, "Ta": 40}, "in_r²SCAN_without_spin": {"density_g_cm3": 10.23, "one_cell's_rough_bulk_modulus_GPa": 190, "states_at_the_Fermi_level_per_eV_and_atom": 0.2}}, "over_the_hops": {"on_Ta_sites": {"substitution_energy_eV": {"count": 1, "mean": {"r²SCAN": 0.8, "PBEsol": 0.97, "RPBE": 0.87}, "methods'_agreement_beyond_0.05_eV": {"on_each_member's_sign": {"agree": 1, "disagree": 0}}}, "binding_to_the_vacancy_eV": null, "barrier_eV": {"count": 1, "mean": {"r²SCAN": 1.29, "PBEsol": 1.3, "RPBE": 1.13}, "methods'_agreement_beyond_0.05_eV": {"on_each_member's_sign": {"agree": 1, "disagree": 0}}}, "activation_over_the_host's_own_atom_eV": null}}, "hops": [{"hop": 1, "cell": 2, "between_sites_of": "Ta", "no_binding": "Beside the vacancy the guest led to an arrangement that is lower for the host's own atom too, and that gain would count as binding.", "barrier_eV": {"r²SCAN": 1.29, "PBEsol": 1.3, "RPBE": 1.13}, "end_over_start_eV": {"r²SCAN": 1.02, "PBEsol": 0.88, "RPBE": 0.91}, "substitution_energy_eV": {"r²SCAN": 0.8, "PBEsol": 0.97, "RPBE": 0.87}, "barrier_of_the_host's_own_atom_eV": {"r²SCAN": 1.01, "PBEsol": 0.99, "RPBE": 1.01}, "vacancy's_formation_energy_with_no_guest_eV": {"r²SCAN": 2.25, "PBEsol": 2.56, "RPBE": 1.8}, "barrier_in_VASP_on_the_same_structures_eV": {"r²SCAN": 1.31}, "log10_of_the_hop's_rate_per_s": {"100 °C": {"r²SCAN": -4.6, "PBEsol": -4.6, "RPBE": -2.4, "spread": 2.2}, "400 °C": {"r²SCAN": 3.5, "PBEsol": 3.4, "RPBE": 4.7, "spread": 1.3}}, "in_r²SCAN": {"with_no_vacancy": {"distance_from_the_site_Å": 0.1, "neighbours": {"N": {"count": 5, "shortest_Å": 2.09, "mean_Å": 2.15}, "Ta": {"count": 8, "shortest_Å": 2.63, "mean_Å": 3.08}}, "charge_e": 0.52, "volume_Å³": 13.7, "moment_μB": 0.0}, "at_the_start": {"neighbours": {"N": {"count": 5, "shortest_Å": 2.07, "mean_Å": 2.16}, "Ta": {"count": 8, "shortest_Å": 2.82, "mean_Å": 3.19}}, "charge_e": 0.68, "volume_Å³": 14.1, "moment_μB": 0.0, "atoms_near": "N -1.39 0.83 1.29; N 0.98 -1.40 1.22; N -1.58 -1.36 -0.56; N -0.87 1.47 -1.42; N 1.02 -0.78 -1.82; Ta 2.42 0.58 -1.32; Ta 1.78 1.85 1.17; Ta -2.43 0.24 -1.64; Ta -0.41 -2.11 -2.13; Si 0.17 -2.88 1.19; N 1.84 2.53 -0.80; Ta 2.47 -0.63 2.06; Si -1.51 2.56 1.57; N 0.19 3.02 1.52; N 0.20 -3.42 -0.45; Ta -0.08 3.37 -0.85; Ta -0.16 1.27 -3.32"}, "at_the_top": {"neighbours": {"N": {"count": 4, "shortest_Å": 2.02, "mean_Å": 2.08}, "Si": {"count": 1, "shortest_Å": 2.84, "mean_Å": 2.84}, "Ta": {"count": 4, "shortest_Å": 2.78, "mean_Å": 3.0}}, "charge_e": 0.75, "volume_Å³": 15.6, "moment_μB": 0.7, "cell's_moment_μB": 0.7, "moment's_size_in_each_method_μB": {"r²SCAN": 0.6, "PBEsol": 0.0, "RPBE": 0.4}, "atoms_near": "N -0.79 1.84 -0.20; N -0.20 -2.06 -0.21; N 0.12 0.37 2.04; N 1.81 -0.73 -0.87; Ta -1.86 0.87 1.88; Si 1.20 -2.28 -1.20; Ta -2.20 -1.80 0.16; Ta -2.43 1.10 -1.02; N 2.40 1.37 0.82; Si 1.48 1.40 2.31; N -0.72 -0.62 -3.01; N -1.95 -1.23 2.17; Ta 3.49 0.03 -0.39"}, "moving_most_across_the_top": "the guest", "at_the_end": {"neighbours": {"N": {"count": 5, "shortest_Å": 1.98, "mean_Å": 2.11}, "Si": {"count": 2, "shortest_Å": 2.81, "mean_Å": 2.84}, "Ta": {"count": 4, "shortest_Å": 2.93, "mean_Å": 3.16}}, "charge_e": 1.02, "volume_Å³": 15.4, "moment_μB": 0.0}, "jump_Å": 2.63, "neighbours_left_behind": 9, "other_atoms_that_moved_over_1_Å": ["N 1.0"], "band": [[0.0, 0.0], [0.6, 0.77], [1.3, 1.16], [2.1, 0.23], [2.2, 0.39], [2.7, 0.39], [2.8, 0.78], [2.7, 1.27], [2.6, 0.96]], "moved_with_spin": false, "rise_in_the_cell's_pressure_from_start_to_top_GPa": 0.88, "estimated_change_at_a_relaxed_volume_eV": {"barrier": 0.02}}}], "run_times": ["r²SCAN relaxations and elastic bands in our DFT code, for a hop into a vacancy, 2 runs (111 atoms): 35 to 143 s each on one H200.", "searches for lower electronic states, and single points in r²SCAN, PBEsol and RPBE, in our DFT code, 5 runs (111 to 112 atoms): 38 to 125 s each on one H200.", "a search for paths on the learned potential PET-MAD-S 1.6 (111 atoms): 624 s on 4 vCPUs (AMD EPYC).", "r²SCAN relaxations in our DFT code, of a guest on the host's site (112 atoms): 185 s on 8 vCPUs (AMD EPYC).", "r²SCAN relaxation of an element's crystal in our DFT code, 2 runs (1 to 2 atoms): 11 to 12 s each on 8 vCPUs (AMD EPYC).", "PBEsol relaxation of an element's crystal in our DFT code, 2 runs (1 to 2 atoms): 8 to 9 s each on 8 vCPUs (AMD EPYC).", "RPBE relaxation of an element's crystal in our DFT code, 2 runs (1 to 2 atoms): 8 to 9 s each on 8 vCPUs (AMD EPYC).", "searches for lower electronic states, and single points in r²SCAN, PBEsol and RPBE, in our DFT code (112 atoms): 43 s on one H100."]}